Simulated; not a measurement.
{"formula": "TiSi", "space_group": "Pnma", "property": "relaxed structure and ground state", "method": {"name": "rev-vdW-DF2", "program": "VASP 6.6.1", "in_general": "The crystal is relaxed with density functional theory in VASP, a plane-wave PAW code, using rev-vdW-DF2, a nonlocal van der Waals functional, with spin. DFT starts from a learned potential's guess (PET-MAD or PET-OMat) where that lies near the starting structure, and from the starting structure too where the guess goes far. A few collinear magnetic orders are tried wherever a moment survives, and the relaxation keeps the starting symmetry unless such an order lowers it. All this is at 0 K, for perfectly ordered crystals, without zero-point energy, spin–orbit coupling or a Hubbard U. VASP gives the energies, forces and stresses, and our own optimiser moves the atoms and the cell, with the stress corrected for the finite cutoff."}, "values": {"volume_Å3_per_atom": 14.77, "density_g_per_cm3": 4.27, "formation_energy_eV_per_atom": -0.766, "band_gap_eV": 0.0, "magnetic_order": "none"}, "structure": {"cell": {"a": 6.511, "b": 3.636, "c": 4.99}, "sites": [["Ti", "4c", 0.1763, 0.25, 0.1289], ["Si", "4c", 0.0447, 0.25, 0.6466]], "relaxed_in": "rev-vdW-DF2", "starting_structure": "a calculated one from the Materials Project", "before_relaxation": {"space_group": "Pnma", "cell": {"a": 6.512, "b": 3.632, "c": 4.993}, "sites": [["Ti", "4c", 0.1757, 0.25, 0.1282], ["Si", "4c", 0.0439, 0.25, 0.6446]]}}, "notes_on_the_results": {"notes": ["Relaxed TiSi: space group Pnma, 8 atoms in the primitive cell, 14.77 Å³ per atom, 4.27 g/cm³", "Neighbours: Ti has 7 Si at 2.55 to 2.76 Å and 8 Ti (2 at 3.20, 4 at 3.23 and 2 at 3.47 Å). Si has 2 Si at 2.41 Å and 7 Ti at 2.55 to 2.76 Å.", "Formation energy: −0.766 eV per atom, from ω-Ti (space group P6/mmm; rev-vdW-DF2 puts this form 11 meV per atom lower than hcp Ti) and Si (space group Fd-3m).", "Magnetism: no moments. No lower state came from starting with parallel spins.", "Band gap (rev-vdW-DF2): none, as the valence and conduction bands overlap, by at least 0.43 eV. The density of states at the Fermi level, averaged over about 0.1 eV, is 0.27 per eV per atom."]}, "run_times": {"this_calculation": ["VASP, rev-vdW-DF2 single point, 4 runs (8 atoms): from 45 s (54 k-points, spin-polarised, light settings) to 1.7 min (360 k-points) on 16 vCPUs, summing to 4.5 min.", "The learned potential PET-OMat, finite-difference Hessian to precondition DFT's relaxation (8 atoms): 8 s on 4 vCPUs (Intel Xeon).", "VASP, rev-vdW-DF2 relaxation (8 atoms, 160 k-points, 4 steps): 2.8 min on 16 vCPUs (AMD EPYC).", "VASP, rev-vdW-DF2 single point with band energies (8 atoms, 360 k-points, bands at 836 k-points): 7.5 min on 16 vCPUs (Intel Xeon).", "Together these used 4.0 vCPU-hours."]}}